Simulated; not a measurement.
{"formula": "Fe2PtCl8", "space_group": "C2/m", "property": "band gap", "method": {"name": "HSE06, without phonons or spin–orbit coupling, but for the values that name the coupling", "program": "dft", "known_error": "In our tests on 44 magnetic insulators of 3d metals, HSE06 missed the measured gap, mostly an edge of absorption, by 0.7 eV on average, and was usually too wide."}, "notes": ["Whether the gap is direct is judged in the zone of the magnetic cell, which is twice as large as the crystal's primitive cell and folds its bands.", "Excitations within a partly filled d shell can absorb light far below this gap.", "That is with the moments along c, and is only an estimate, since a magnet's band edges may be other states in the two methods.", "The remaining notes are on the crystal's structure and ground state.", "r²SCAN+U+rVV10 can choose the wrong magnetic order, or give one to a crystal that really has none."], "values": {"band_gap_eV": 2.94, "gap_type": "indirect, but nearly direct", "least_direct_gap_eV": 2.95, "band_gap_with_spin_orbit_eV": 2.7, "sizes_of_the_largest_moments_within_atomic_spheres_μB": {"Fe": 3.88, "Cl": 0.18}}, "structure": {"cell": {"a": 12.664, "b": 6.719, "c": 6.808, "beta": 92.22}, "sites": [["Fe", "4i", 0.1745, 0, 0.3149], ["Pt", "2a", 0, 0, 0], ["Cl", "4i", 0.2122, 0, 0.6273], ["Cl", "4i", 0.3059, 0, 0.1261], ["Cl", "8j", 0.0484, 0.2382, 0.231]], "relaxed_in": "r²SCAN+U+rVV10 (U = 2.5 eV on Fe)", "starting_structure": "a calculated one from the Alexandria database"}, "ground_state": {"method": "r²SCAN+U+rVV10", "program": "dft", "energy_above_hull_meV_per_atom": 134, "band_gap_eV": 1.93, "band_gap_with_spin_orbit_eV": 1.69, "magnetic_order": "antiferromagnetic"}, "notes_on_the_results": {"notes": ["The gap with spin–orbit coupling is HSE06's, less the 0.24 eV that the coupling takes from the gap in r²SCAN+U+rVV10 on this structure."]}, "run_times": {"this_property": ["HSE06 single point with band energies (22 atoms, 18 k-points, bands at 6 k-points, spin-polarised): 1.8 min on 32 vCPUs (Intel Xeon)."]}}